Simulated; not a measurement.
{"subject": "A step of wet etching: the Si–Si bond of Si(OH)₂F–SiH₃, attacked in water by water, with 3 further water molecules", "context": "The cluster is a free molecule that stands for one site of silicon, with no lattice to hold it. The etchant is met in rinses and every aqueous bath. Clusters and etchants are crossed systematically, so this needn't be a workable etch, and one step's rate isn't a film's etch rate.", "cluster_smiles": "O[Si:1](O)(F)[SiH3:2]", "etchant_smiles": "[OH2:3]", "numbered_atoms": "1 is the centre, 2 leaves it, and 3 or an atom like it attacks. Protons on N, O, S and halogens are free to move, so the names are of the starting forms.", "total_charge": 0, "method": {"search": "A learned potential (OrbMol-v2), with a correction for the solvent that we fitted to DFT, searched at random for the complexes, intermediates and saddles, with protons passing directly or by way of the other molecules. It kept only paths on which the named etchant breaks the named bond, though a water may bind the centre too, and which leave the cluster's other bonds whole. So an attack by another of the molecules, on another bond or on a capping group may be faster. Most of that search ran on a quicker network that we taught to copy the potential, which then refined the lowest. All structures are closed shells, so no path by way of radicals, or of the solid's own electrons and holes, was searched.", "structures_and_vibrations": "B3LYP-D4 in PySCF, in a C-PCM continuum of water with SMD's radii (but at least 2 Å for metals), then converged the lowest candidates, followed each saddle downhill to both its ends by relaxations in short steps, and gave the vibrations, by differences of its forces. Its basis is def2-SVP on H to F, and def2-TZVP on heavier atoms without the main groups' f functions, with diffuse functions on N, chalcogens and halogens. Every structure, vibration and energy here is from DFT or beyond. ", "energies": "Final energies are single points by PySCF, in the def2-TZVPD basis with density fitting, in SMD's continuum of water at 25 °C, with SMD18's radii for Br and I and at least 2 Å for each metal. Elements past Kr have def2's scalar-relativistic core potentials, and there is no other relativity, no spin–orbit coupling and no counterpoise correction. The second continuum is C-PCM, with 1.2 times the van der Waals radii (1.32 Å for H, and at least 2.4 Å for metals) and no surface tensions. The values in a vacuum are on the same structures. There most ions with two or more negative charges don't bind their last electrons, which only the basis holds in. CCSD(T) is a composite estimate of its basis limit in a vacuum, with ωB97M-V's solvation energy added: Hartree–Fock in quadruple zeta, MP2's correlation extrapolated from triple and quadruple zeta (both by PySCF), and Psi4's DLPNO-CCSD(T) less its local MP2 in triple zeta, with its normal cut-offs, but for a tight one on pairs and looser ones on triples. The bases are jun-cc-pV(n+d)Z for H, B to F and Al to Cl, cc-pwCVnZ for the d block, and aug-cc-pwCVnZ less its highest diffuse shell for the heavier p block, with core potentials from Cu on. The d block's outer cores and the heavier p block's d shells are correlated, and other cores are frozen. On 14 small reactions of ours, the local approximation was 0.014 eV (0.6% of their mean size) from canonical CCSD(T) on average, and at most 0.04 eV (3%), and bound every complex a little too weakly.", "charges_and_bond_orders": "Charges, Wiberg's bond orders (both in intrinsic atomic orbitals) and frontier levels are ωB97M-V's in SMD. Atoms are numbered by their lines in that point's own structure, and angles are in degrees.", "free_energies": "A free energy adds to each method's energy the zero-point and thermal terms of a rigid rotor and harmonic oscillator, with Grimme's free-rotor entropy for soft modes, at 1 mol/L. Each state is the lowest arrangement that was found for it, with no symmetry number or entropy of conformers, so values are for one bond. Changes of conformer and of hydrogen bonds, the moves of protons away from an intermediate's centre or within the reactants' and products' complexes, and a metal's uptake of water are all taken to be fast.", "barriers_and_rates": "The barrier is the largest rise in free energy along the path, from the separate reactants, their complex, or any intermediate that is reached before that rise's top. B3LYP-D4, with estimated thermal terms, judges which minima off the path are so reached. But where such a minimum seemed deep enough to raise the barrier, and its way in lay within about 30 kJ/mol of that top, ωB97M-V at 25 °C settles it for all methods. Every method's barrier is along the path that is lowest by ωB97M-V, which needn't be its own lowest. Rates are Eyring's, with no tunnelling or recrossing. The continuum is that of pure water at 25 °C at every temperature, which is a rough stand-in for a hot or concentrated bath, and its own entropy is counted in the energy. Bringing molecules together costs a gas's entropy here, so a barrier from the separate reactants probably grows too fast with temperature, by roughly 15 kJ/mol in 100 K, and these rates give no reliable activation energy."}, "known_errors": "These calculations missed their check against measurements, in every method. On 31 measured rates of molecules in water, ωB97M-V's barriers are 13 kJ/mol (17%) off on average, which is over a hundredfold in rate. It orders 49 of 53 clearly different pairs of molecules' rates rightly, but its differences are about as far off as the measured ones are large. Against 19 etch rates of Si, Ge and their compounds, each taken as one site's barrier, it's 27 kJ/mol (30%) off, and orders only 16 of 21 clear pairs rightly, so it doesn't predict selectivities. Its 22 activation energies are 30 kJ/mol (51%) too low on average. No molecule tested an oxidation, fluoride's attack on Si, or any bond of Si or Ge but Si–O, and nothing tested HfO₂, ZrO₂, a low-k film or any III–V compound but AlN. For Si–Si and Si–H bonds, ωB97M-V's barriers are 4 kJ/mol (5%) off on average against five etch rates of silicon, in baths with no oxidant. In our own tests, three new searches in place of the one, with an earlier and less thorough way of following them up, moved 102 barriers by 4 kJ/mol (6%) on average, 13 of them by over 10, and by at most 26. Converging and vibrating the structures again in a triple-zeta basis on every atom moved 21 smaller cases' barriers by 1.2 kJ/mol (1.4%) on average, and by at most 4. The forces leave out the grid's response. Adding it, on a finer grid, moved 34 structures' free energies by 0.3 kJ/mol on average (0.4% of a typical barrier), and by at most 3.", "separate_reactants": {"about": "The zero of every level is the cluster alone at 1 mol/L, and the etchant together with its waters at 13.8 mol/L, which is pure water's 55.3 shared among such clusters, each in the continuum.", "cluster": {"centre": "Si2", "centre's_charge": 1.6, "centre's_neighbours": [{"atoms": "Si2–Si5", "group": "SiH₃, which leaves", "length_ang": 2.335, "bond_order": 0.92, "charge": 0.32}, {"atoms": "Si2–O1", "group": "OH", "length_ang": 1.631, "bond_order": 0.79, "charge": -0.91, "hydrogen_bonds_accepted": 0, "angle_from_the_leaving_atom": 110}, {"atoms": "Si2–O3", "group": "OH", "length_ang": 1.639, "bond_order": 0.76, "charge": -0.91, "hydrogen_bonds_accepted": 0, "angle_from_the_leaving_atom": 116}, {"atoms": "Si2–F4", "group": "F", "length_ang": 1.628, "bond_order": 0.6, "charge": -0.59, "hydrogen_bonds_accepted": 0, "angle_from_the_leaving_atom": 108}], "highest_filled_eV": -10.541, "lowest_empty_eV": 0.741}, "etchant_with_its_waters": {"molecules": "4 H₂O", "highest_filled_eV": -11.552}}, "mechanism": "associative: the centre takes a new group, and the bond breaks afterwards", "lowest_path_found": [{"point": "the reactants' complex", "molecules": "Si₂H₅O₂F + 4 H₂O", "free_energy_at_25_C_kJ_per_mol": {"ωB97M-V": 9.1, "PBE0-D3(BJ)": 3.3, "r²SCAN-D4": 2.1, "LC-ωPBE-D3(BJ)": 9.5, "CCSD(T)": 10.6, "ωB97M-V in C-PCM": 7.5}, "energy_without_thermal_terms_by_ωB97M-V_kJ_per_mol": -38.6, "centre": "Si2", "centre's_charge": 1.58, "centre's_neighbours": [{"atoms": "Si2–Si5", "group": "SiH₃, which leaves", "length_ang": 2.337, "bond_order": 0.92, "charge": 0.32}, {"atoms": "Si2–O1", "group": "OH", "length_ang": 1.628, "bond_order": 0.81, "charge": -0.93, "hydrogen_bonds_accepted": 0, "angle_from_the_leaving_atom": 109}, {"atoms": "Si2–O3", "group": "OH", "length_ang": 1.638, "bond_order": 0.76, "charge": -0.92, "hydrogen_bonds_accepted": 1, "angle_from_the_leaving_atom": 115}, {"atoms": "Si2–F4", "group": "F", "length_ang": 1.628, "bond_order": 0.6, "charge": -0.6, "hydrogen_bonds_accepted": 0, "angle_from_the_leaving_atom": 109}]}, {"point": "saddle 1", "what": "Between the two ends of its descents, Si2–O7 forms and H18 moves from O7 to O6.", "unstable_mode_per_cm": "196i", "that_mode_mostly_changes": ["O7–H18", "O6–H18"], "free_energy_at_25_C_kJ_per_mol": {"ωB97M-V": 55.9, "PBE0-D3(BJ)": 51.2, "r²SCAN-D4": 42.6, "LC-ωPBE-D3(BJ)": 54.8, "CCSD(T)": 66.0, "ωB97M-V in C-PCM": 61.3}, "energy_without_thermal_terms_by_ωB97M-V_kJ_per_mol": -1.2, "centre": "Si2", "centre's_charge": 1.56, "centre's_neighbours": [{"atoms": "Si2–Si5", "group": "SiH₃, which leaves", "length_ang": 2.353, "bond_order": 0.88, "charge": 0.27}, {"atoms": "Si2–O1", "group": "OH", "length_ang": 1.692, "bond_order": 0.68, "charge": -0.89, "hydrogen_bonds_accepted": 1, "angle_from_the_leaving_atom": 121}, {"atoms": "Si2–O3", "group": "OH", "length_ang": 1.694, "bond_order": 0.68, "charge": -0.88, "hydrogen_bonds_accepted": 1, "angle_from_the_leaving_atom": 121}, {"atoms": "Si2–F4", "group": "F", "length_ang": 1.735, "bond_order": 0.47, "charge": -0.66, "hydrogen_bonds_accepted": 0, "angle_from_the_leaving_atom": 89}, {"atoms": "Si2–O7", "group": "OH", "length_ang": 1.84, "bond_order": 0.47, "charge": -0.83, "hydrogen_bonds_accepted": 1, "angle_from_the_leaving_atom": 93}], "other_changing_bonds": [{"atoms": "O6–H18", "length_ang": 1.122, "bond_order": 0.51}, {"atoms": "O7–H18", "length_ang": 1.329, "bond_order": 0.32}]}, {"point": "intermediate 1", "what": "an adduct", "molecules": "Si₂H₆O₃F⁻ + H₃O⁺ + 2 H₂O", "free_energy_at_25_C_kJ_per_mol": {"ωB97M-V": 51.5, "PBE0-D3(BJ)": 46.0, "r²SCAN-D4": 38.3, "LC-ωPBE-D3(BJ)": 50.4, "CCSD(T)": 61.6, "ωB97M-V in C-PCM": 55.6}, "energy_without_thermal_terms_by_ωB97M-V_kJ_per_mol": -9.0, "centre": "Si2", "centre's_charge": 1.56, "centre's_neighbours": [{"atoms": "Si2–Si5", "group": "SiH₃, which leaves", "length_ang": 2.355, "bond_order": 0.87, "charge": 0.27}, {"atoms": "Si2–O1", "group": "OH", "length_ang": 1.696, "bond_order": 0.67, "charge": -0.88, "hydrogen_bonds_accepted": 1, "angle_from_the_leaving_atom": 120}, {"atoms": "Si2–O3", "group": "OH", "length_ang": 1.693, "bond_order": 0.68, "charge": -0.88, "hydrogen_bonds_accepted": 1, "angle_from_the_leaving_atom": 122}, {"atoms": "Si2–F4", "group": "F", "length_ang": 1.767, "bond_order": 0.45, "charge": -0.67, "hydrogen_bonds_accepted": 0, "angle_from_the_leaving_atom": 87}, {"atoms": "Si2–O8", "group": "OH", "length_ang": 1.796, "bond_order": 0.51, "charge": -0.85, "hydrogen_bonds_accepted": 1, "angle_from_the_leaving_atom": 95}]}, {"point": "saddle 2", "what": "Between the two ends of its descents, Si2–Si5 breaks, H10 moves from O1 to Si5, H16 moves from O6 to O9 and H21 moves from O9 to O1.", "unstable_mode_per_cm": "52i", "that_mode_mostly_changes": ["Si5–H10", "Si2–Si5"], "free_energy_at_25_C_kJ_per_mol": {"ωB97M-V": 84.3, "PBE0-D3(BJ)": 81.4, "r²SCAN-D4": 76.4, "LC-ωPBE-D3(BJ)": 99.8, "CCSD(T)": 98.3, "ωB97M-V in C-PCM": 94.3}, "energy_without_thermal_terms_by_ωB97M-V_kJ_per_mol": 42.8, "centre": "Si2", "centre's_charge": 1.97, "centre's_neighbours": [{"atoms": "Si2–Si5", "group": "SiH₃, which leaves", "length_ang": 3.43, "bond_order": 0.13, "charge": -0.31}, {"atoms": "Si2–O1", "group": "OH", "length_ang": 1.642, "bond_order": 0.72, "charge": -0.88, "hydrogen_bonds_accepted": 1, "angle_from_the_leaving_atom": 76}, {"atoms": "Si2–O3", "group": "OH", "length_ang": 1.643, "bond_order": 0.72, "charge": -0.88, "hydrogen_bonds_accepted": 1, "angle_from_the_leaving_atom": 78}, {"atoms": "Si2–F4", "group": "F", "length_ang": 1.61, "bond_order": 0.61, "charge": -0.59, "hydrogen_bonds_accepted": 0, "angle_from_the_leaving_atom": 178}, {"atoms": "Si2–O7", "group": "OH", "length_ang": 1.629, "bond_order": 0.77, "charge": -0.9, "hydrogen_bonds_accepted": 0, "angle_from_the_leaving_atom": 80}], "other_changing_bonds": [{"atoms": "Si5–H10", "length_ang": 2.673, "bond_order": 0.06}, {"atoms": "O6–H16", "length_ang": 1.056, "bond_order": 0.6}, {"atoms": "O9–H16", "length_ang": 1.45, "bond_order": 0.23}]}, {"point": "the products' complex", "molecules": "SiH₃O₃F + SiH₄ + 3 H₂O", "free_energy_at_25_C_kJ_per_mol": {"ωB97M-V": -108.0, "PBE0-D3(BJ)": -90.3, "r²SCAN-D4": -104.5, "LC-ωPBE-D3(BJ)": -96.6, "CCSD(T)": -104.4, "ωB97M-V in C-PCM": -103.7}, "energy_without_thermal_terms_by_ωB97M-V_kJ_per_mol": -143.8, "centre": "Si2", "centre's_charge": 1.99, "centre's_neighbours": [{"atoms": "Si2–Si5", "group": "SiH₄, which leaves", "length_ang": 4.143, "bond_order": 0, "charge": 0.57}, {"atoms": "Si2–O1", "group": "OH", "length_ang": 1.619, "bond_order": 0.79, "charge": -0.95, "hydrogen_bonds_accepted": 0}, {"atoms": "Si2–O3", "group": "OH", "length_ang": 1.622, "bond_order": 0.77, "charge": -0.93, "hydrogen_bonds_accepted": 0}, {"atoms": "Si2–F4", "group": "F", "length_ang": 1.619, "bond_order": 0.6, "charge": -0.6, "hydrogen_bonds_accepted": 0}, {"atoms": "Si2–O8", "group": "OH", "length_ang": 1.617, "bond_order": 0.79, "charge": -0.94, "hydrogen_bonds_accepted": 0}]}], "barrier": {"at_25_C_kJ_per_mol": {"ωB97M-V": 84.3, "PBE0-D3(BJ)": 81.4, "r²SCAN-D4": 76.4, "LC-ωPBE-D3(BJ)": 99.8, "CCSD(T)": 98.3, "ωB97M-V in C-PCM": 94.3}, "range_over_the_methods_kJ_per_mol": 23.4, "that_range_as_percent_of_ωB97M-V's_barrier": 28, "by_ωB97M-V_it_runs": "from the separate reactants to saddle 2", "its_parts_by_ωB97M-V_kJ_per_mol": {"energy_in_a_vacuum": 105.6, "the_continuum": -62.8, "zero_point_energy": -0.7, "thermal_enthalpy": -1.0, "minus_T_times_entropy": 43.2}, "the_same_rise_by_the_structures'_B3LYP-D4_kJ_per_mol": 97.6}, "rates": [{"celsius": 25, "barrier_by_ωB97M-V_kJ_per_mol": 84.3, "log10_of_the_rate_per_second_in_pure_water": {"ωB97M-V": -2.0, "PBE0-D3(BJ)": -1.5, "r²SCAN-D4": -0.6, "LC-ωPBE-D3(BJ)": -4.7, "CCSD(T)": -4.4, "ωB97M-V in C-PCM": -3.7}}, {"celsius": 80, "barrier_by_ωB97M-V_kJ_per_mol": 93.3, "log10_of_the_rate_per_second_in_pure_water": {"ωB97M-V": -0.9, "PBE0-D3(BJ)": -0.5, "r²SCAN-D4": 0.2, "LC-ωPBE-D3(BJ)": -3.2, "CCSD(T)": -3.0, "ωB97M-V in C-PCM": -2.4}}, {"celsius": 160, "barrier_by_ωB97M-V_kJ_per_mol": 106.8, "log10_of_the_rate_per_second_in_pure_water": {"ωB97M-V": 0.1, "PBE0-D3(BJ)": 0.4, "r²SCAN-D4": 1.0, "LC-ωPBE-D3(BJ)": -1.8, "CCSD(T)": -1.6, "ωB97M-V in C-PCM": -1.1}}], "net_reaction": {"about": "That bond's reaction with the neutral reagent, between separate molecules in the continuum with no explicit water, each at 1 mol/L but for water, which is pure. Against eight measured equilibria, ωB97M-V's net reactions are 28 kJ/mol (109%) too favourable for the four in which HF replaces a borate's OH, and 6 (47%) off on average for the rest.", "smiles": "O + O[Si](O)(F)[SiH3] >> O[Si](O)(O)F + [SiH4]", "free_energy_at_25_C_kJ_per_mol": {"ωB97M-V": -128.0, "PBE0-D3(BJ)": -109.2, "r²SCAN-D4": -124.2, "LC-ωPBE-D3(BJ)": -114.3, "CCSD(T)": -125.0, "ωB97M-V in C-PCM": -132.2}, "energy_without_thermal_terms_by_ωB97M-V_kJ_per_mol": -111.8}, "other_saddles_or_held_points": {"about": "These are the structures' own B3LYP-D4 energies, with no thermal terms, above the reactants' complex. None is on the paths above.", "list": [{"between": ["the reactants' complex", "an adduct"], "is_a_saddle": true, "energy_kJ_per_mol": 39.0, "changing_bonds_ang": ["Si–O 2.32"]}, {"between": ["the products' complex", "an intermediate with the bond broken and a new group on the centre"], "is_a_saddle": true, "energy_kJ_per_mol": 88.2, "changing_bonds_ang": ["O–H 1.16", "Si–H 1.91"]}, {"between": ["intermediate 1", "an intermediate with the bond broken and a new group on the centre"], "is_a_saddle": true, "energy_kJ_per_mol": 103.4, "changing_bonds_ang": ["Si–Si 3.25"]}, {"between": ["an intermediate with the bond broken and a new group on the centre", "an adduct"], "is_a_saddle": true, "energy_kJ_per_mol": 114.5, "changing_bonds_ang": ["Si–Si 3.22", "O–H 1.55", "O–H 1.03"]}, {"between": ["the products' complex", "an adduct"], "is_a_saddle": true, "energy_kJ_per_mol": 117.2, "changing_bonds_ang": ["Si–Si 3.17", "Si–H 2.65"]}]}, "starts_in_the_search": 8098, "series": ["Si–SiH₃, with OH or F on the centre, in which what changes is the number of F groups on the centre", "Si(OH)₂F–SiH₃ with each etchant"], "structures_ang": {"the separate cluster": ["O 0.331 1.494 -1.264", "Si 0.464 0.542 0.054", "O 1.952 -0.144 0.024", "F 0.404 1.480 1.383", "Si -1.332 -0.949 0.129", "H 1.057 2.082 -1.532", "H 2.245 -0.704 0.761", "H -2.608 -0.197 0.234", "H -1.338 -1.775 -1.104", "H -1.175 -1.828 1.315"], "the reactants' complex": ["O -0.813 1.521 0.335", "Si 0.065 0.828 1.518", "O 1.056 -0.351 0.960", "F 1.118 1.925 2.100", "Si -1.354 0.166 3.252", "O -0.066 -2.363 -0.302", "O 0.229 1.319 -2.132", "O 2.645 0.523 -1.197", "O -0.962 -1.135 -2.561", "H -0.461 1.527 -0.598", "H 0.628 -1.146 0.509", "H -2.215 1.299 3.681", "H -2.217 -0.946 2.775", "H -0.554 -0.305 4.412", "H -0.454 -1.957 -1.121", "H -0.820 -2.724 0.188", "H 0.247 2.063 -2.752", "H 1.175 1.088 -1.934", "H 2.227 0.140 -0.394", "H 3.046 -0.230 -1.657", "H -1.924 -1.022 -2.595", "H -0.597 -0.221 -2.486"], "saddle 1": ["O -1.687 -0.454 -0.739", "Si -0.868 0.862 -0.061", "O 0.700 1.190 -0.611", "F -1.531 1.881 -1.300", "Si -1.883 2.223 1.567", "O 1.282 -2.044 0.269", "O -0.169 -0.298 1.185", "O 3.017 -0.222 -0.423", "O 0.050 -2.283 -2.050", "H -1.782 -1.199 -0.127", "H 0.719 1.825 -1.343", "H -3.357 1.992 1.579", "H -1.400 1.977 2.957", "H -1.680 3.672 1.284", "H 0.851 -2.275 -0.613", "H -0.432 -3.101 -2.250", "H 2.088 -1.483 0.026", "H 0.603 -1.279 0.729", "H 2.242 0.396 -0.470", "H 3.578 0.117 0.292", "H 0.303 0.126 1.918", "H -0.643 -1.624 -1.821"], "intermediate 1": ["O -0.699 -1.413 0.666", "Si -0.418 -0.706 -0.850", "O 1.163 -0.211 -1.199", "F -0.055 -2.298 -1.527", "Si -2.152 -0.576 -2.439", "O 0.708 1.741 1.686", "O 2.862 1.256 0.343", "O -0.708 0.934 -0.179", "O 0.276 -0.435 3.016", "H -0.629 -2.379 0.648", "H 1.678 -0.913 -1.625", "H -3.061 0.596 -2.277", "H -3.011 -1.795 -2.414", "H -1.582 -0.488 -3.815", "H 0.603 0.969 2.341", "H 1.634 1.652 1.276", "H 2.314 0.741 -0.303", "H 3.218 2.007 -0.156", "H -1.635 1.107 0.042", "H 0.063 1.442 0.875", "H -0.434 -0.378 3.675", "H -0.135 -0.854 2.216"], "saddle 2": ["O 0.300 -0.896 1.121", "Si 0.160 -1.290 -0.467", "O -0.626 -0.187 -1.397", "F 1.673 -1.111 -0.989", "Si -3.049 -1.547 0.716", "O 2.583 2.191 -0.329", "O -0.139 -2.856 -0.801", "O 0.562 2.264 -1.812", "O 1.861 1.220 1.865", "H -0.581 -0.947 1.550", "H -1.579 -0.119 -1.209", "H -4.029 -0.678 -0.065", "H -3.612 -1.286 2.106", "H -3.727 -2.888 0.465", "H -0.047 2.966 -1.531", "H 2.309 1.763 0.597", "H 3.237 1.604 -0.749", "H -1.007 -3.173 -0.498", "H 1.732 2.224 -0.952", "H 0.066 1.417 -1.695", "H 1.308 0.423 1.674", "H 2.606 0.904 2.401"], "the products' complex": ["O -1.279 1.514 -0.426", "Si -1.325 0.241 -1.425", "O 0.106 -0.500 -1.606", "F -1.793 0.771 -2.882", "Si 1.053 -1.478 1.500", "O -2.812 -1.525 1.545", "O 2.430 0.903 -1.530", "O -2.479 -0.818 -1.023", "O 1.087 2.480 0.314", "H -0.402 1.884 -0.120", "H 0.950 0.016 -1.626", "H 1.464 -1.913 2.860", "H 2.235 -0.935 0.790", "H 0.013 -0.430 1.626", "H -3.742 -1.462 1.815", "H -2.345 -0.902 2.126", "H 3.178 0.363 -1.227", "H 2.736 1.334 -2.345", "H 0.509 -2.645 0.765", "H -2.595 -1.077 -0.070", "H 1.687 1.969 -0.275", "H 1.324 2.209 1.214"]}, "run_times": ["search by a learned potential (OrbMol-v2) plus a model of solvation, 2 runs (12 to 22 atoms): 287 to 1,224 s each on 16 vCPUs (AMD EPYC).", "convergence of saddles, with the descents to their ends, by B3LYP-D4 in C-PCM water, in PySCF, 7 runs (22 atoms): 350 to 891 s each on 8 vCPUs (AMD EPYC, Intel Xeon).", "relaxation of the lowest candidates by B3LYP-D4 in C-PCM water, in PySCF, 3 runs (22 atoms): 220 to 268 s each on 8 vCPUs (AMD EPYC, Intel Xeon).", "vibrations by B3LYP-D4 in C-PCM water, in PySCF, 5 runs (22 atoms): 381 to 441 s each on 16 vCPUs (AMD EPYC).", "def2-TZVPD single points in PySCF, in four functionals in SMD water, and in ωB97M-V also in C-PCM and a vacuum, 13 runs (3 to 22 atoms): 18 to 608 s each on 4 vCPUs (AMD EPYC, Intel Xeon).", "search by a learned potential (OrbMol-v2) plus a model of solvation, 4 runs (3 to 10 atoms): 10 to 263 s each on 4 vCPUs (AMD EPYC).", "relaxation of the lowest candidates by B3LYP-D4 in C-PCM water, in PySCF, 5 runs (3 to 12 atoms): 15 to 133 s each on 4 vCPUs (AMD EPYC).", "vibrations by B3LYP-D4 in C-PCM water, in PySCF, 5 runs (3 to 12 atoms): 7 to 235 s each on 4 vCPUs (AMD EPYC, Intel Xeon)."]}